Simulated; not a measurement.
{"formula": "Sr3Ta2O8", "space_group": "C2/c", "property": "dielectric response", "method": {"name": "r²SCAN perturbation theory, at 0 K", "program": "dft", "known_error": "In our tests against measurements, in r²SCAN, electronic permittivities under 5, in transition metals' compounds, were typically 10% off (4 crystals), and static ones under 20 were 4% off (85, mostly measured at room temperature)."}, "notes": ["The indices and the reflectance, at normal incidence, hold well below the gap and above the vibrations, and the polarisability is by Clausius and Mossotti's relation. A single permittivity is a mean over directions, and the single index and the reflectance follow from the mean electronic permittivity. The principal indices are listed lowest first, and the birefringence is their spread.", "Tensors have x along a and y in the plane of a and b, and a Born tensor is that of the atom at its site's listed position, with a row for each direction of the field. An element's sites are numbered in the structure's order.", "The listed frequencies are harmonic, at Γ and transverse, with each degenerate set given once. Stability away from Γ wasn't calculated.", "The values leave out spin–orbit coupling.", "The remaining notes are on the crystal's structure and ground state.", "In a wide-gap oxide of Ti, V, Nb, Ta, Mo or W, the gap in r²SCAN is typically 0 to 15% below the measured edge of absorption, by our tests."], "caution": "The crystal's structure or ground state is in some doubt; see the notes after the results.", "values": {"static_permittivity": 10.6, "electronic_permittivity": 3.51, "ionic_permittivity": 7.05, "refractive_index": 1.87, "principal_refractive_indices": [1.856, 1.86, 1.907], "birefringence": 0.051, "reflectance_below_the_gap": 0.093, "electronic_polarisability_Å3_per_formula_unit": 21.6, "static_permittivity_tensor": [[11.0, 0, -2.1], [0, 8.95, 0], [-2.1, 0, 11.7]], "electronic_permittivity_tensor": [[3.53, 0, -0.09], [0, 3.46, 0], [-0.09, 0, 3.55]], "born_charges_e": [{"site": "Sr1", "mean": 2.56, "tensor": [[2.45, 0, -0.19], [0, 2.34, 0], [-0.01, 0, 2.9]]}, {"site": "Sr2", "mean": 2.53, "tensor": [[2.59, -0.06, 0.21], [-0.12, 2.73, 0.05], [0.16, -0.03, 2.28]]}, {"site": "Ta", "mean": 4.89, "tensor": [[4.9, 0.47, -0.59], [0.05, 4.62, -0.42], [-0.73, -0.65, 5.15]]}, {"site": "O1", "mean": -2.16, "tensor": [[-1.49, -0.23, 0.36], [-0.39, -2.53, -0.68], [0.34, -0.71, -2.45]]}, {"site": "O2", "mean": -2.19, "tensor": [[-1.55, 0.38, 0.3], [0.23, -3.13, -0.87], [0.26, -0.76, -1.88]]}, {"site": "O3", "mean": -2.26, "tensor": [[-2.52, 0.23, 0.35], [0.2, -1.54, 0.39], [0.4, 0.33, -2.72]]}, {"site": "O4", "mean": -2.09, "tensor": [[-3.14, -0.4, -0.54], [-0.12, -1.31, 0.09], [-0.43, 0.07, -1.83]]}], "infrared_active_frequencies_cm-1": [74, 93, 113, 132, 135, 136, 150, 163, 164, 178, 187, 194, 239, 256, 267, 268, 286, 313, 326, 347, 348, 383, 395, 396, 429, 441, 458, 497, 515, 541, 546, 619, 637, 663, 747, 758], "permittivity_that_each_adds": [0.01, 0.0, 0.26, 0.24, 0.0, 0.1, 0.12, 0.53, 0.03, 0.44, 0.11, 0.03, 0.24, 0.07, 1.12, 0.0, 1.33, 0.06, 0.08, 0.0, 0.04, 0.38, 0.18, 0.34, 0.08, 0.3, 0.0, 0.14, 0.02, 0.28, 0.14, 0.0, 0.17, 0.14, 0.02, 0.02], "other_optical_frequencies_cm-1": [75, 81, 101, 107, 116, 120, 120, 142, 149, 162, 175, 190, 191, 205, 209, 219, 247, 254, 262, 286, 287, 327, 329, 354, 357, 407, 440, 469, 482, 489, 512, 540, 609, 620, 633, 645, 668, 748, 764], "highest_polar_longitudinal_frequency_cm-1": 778}, "structure": {"cell": {"a": 9.883, "b": 9.081, "c": 9.608, "beta": 112.71}, "sites": [["Sr", "4e", 0, 0.2392, 0.25], ["Sr", "8f", 0.1845, 0.0535, 0.0028], ["Ta", "8f", 0.0669, 0.3571, 0.6227], ["O", "8f", -0.0468, 0.4498, 0.0867], ["O", "8f", 0.0554, 0.1774, 0.521], ["O", "8f", 0.1199, 0.2914, 0.846], ["O", "8f", 0.231, 0.0882, 0.2969]], "relaxed_in": "r²SCAN", "starting_structure": "a calculated one from the Materials Project"}, "ground_state": {"method": "r²SCAN", "program": "dft", "energy_above_hull_meV_per_atom": 68, "magnetic_order": "none"}, "notes_on_the_results": {"notes": ["Of the 7.05 that the ions add to the mean permittivity, 1.33 comes from the vibration at 286 cm⁻¹ (kinetic energy 88% O) and 1.12 from that at 267 cm⁻¹ (74% O, 16% Sr and 10% Ta). The lowest vibration that adds 0.1 or more is at 113 cm⁻¹ (87% Sr and 10% O), and adds 0.26. The polar vibrations' mean frequency, weighted by what each adds and taken over inverse squares, is 229 cm⁻¹.", "The lowest optical vibration's kinetic energy is 54% Ta, 30% Sr and 17% O, and the highest one's 97% O.", "The structure's symmetry forbids piezoelectricity.", "The remaining notes are on the crystal's structure and ground state.", "The crystal's relaxation moved far from the starting structure."]}, "run_times": {"this_property": ["r²SCAN DFPT Γ-point phonons, permittivity and Born charges with their ground state (26 atoms, 30 k-points, further k-points of its own for the field's response): 53 s on 16 vCPUs (AMD EPYC)."]}}